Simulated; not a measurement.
{"what": "The passage of one Y atom through monolayer 1H-NbS₂ with two S vacancies, one in each face and as close as they can be.", "series": ["Metals through monolayer 1H-NbS₂ with two S vacancies, one in each face and as close as they can be (the metal changes)", "Y through openings in monolayer 1H-NbS₂ (the opening changes)", "Y through sheets with two chalcogen vacancies, one in each face and as close as they can be (the sheet changes)"], "method": "Plane-wave PAW DFT in our DFT code, with a smooth cutoff about 330 eV, Gaussian smearing of 0.1 eV, a dipole correction and a search for lower electronic states at each minimum and top. Structures, and every value that names no other method, are from rev-vdW-DF2 on a shifted 2×2 k-mesh, at its own lattice constant. The values of r²SCAN+rVV10, RPBE are single points at those structures, and not their own minima or saddles. RPBE has no dispersion. In our tests r²SCAN+rVV10 made cells of this sheet magnetic with no guest, which is probably false and makes that method's values noisy. Each value under energies includes the change that rev-vdW-DF2 gave on a shifted 4×4 k-mesh. The periodic cell is neutral, with one guest, and the sheet free-standing, with no substrate, metal film or field. Energies are static, with no zero-point or thermal terms, and with collinear spin and no spin–orbit coupling.", "search": "The learned potential PET-MAD-S 1.6 proposed the structures: it dropped the atom on up to ten spots of each face (or of one, where they're alike) and put it at 16 random places in the sheet, all within 2.5 Å of the defect's middle, and relaxed 14 ways through, of which 3 had their minima relaxed in DFT. The minima and tops given here were then relaxed in rev-vdW-DF2, with every atom free and the cell fixed, the tops by a climbing elastic band. The atom was also dropped into the widest channel in rev-vdW-DF2 itself. The path is the lowest over all those hops, which may be joined through copies by symmetry. Hops that looked far lower than the highest weren't climbed. No path was tried on which the atom stays behind in place of one of the sheet's, so a lower route may exist.", "lab_check": "The barriers are unchecked, as we found no measured one for a metal's passage through a known opening. Against related measurements, mostly on supported sheets or bulk crystals, r²SCAN+rVV10 missed two of our marks. Taking a top under the free atom's energy plus 0.3 eV as passable, it gave 4 of 5 reported outcomes (3 of them inferred with DFT's help), but not the only one that was blocked, Au at bilayer silica. For K on graphene it gave a binding 46% (0.46 eV) stronger, and a height just over 7% lower, than those on graphite, against marks of 25% and 7%. It met our marks on 6 bond lengths in graphene's holes (1.2% off on average; 4 are EXAFS fits of N-doped carbon powders) and on adatoms' sites and magnetism (5 of 6 right, but not Co's site).", "known_errors": "The search can miss a lower path or minimum. A second one, with other random starts and twice the effort, moved 5 of 58 random cases' barriers by over 0.1 eV: one down by 0.4 eV (53%), and four up by 8 to 14%. Another learned potential led DFT to a barrier over 0.1 eV lower in 2 of 27 (by 4 to 5%), and to such a deeper minimum in 1 of 28 (by 7% of its binding). Cells about twice as large moved 10 barriers by 0.05 eV on average (1.5% of their mean, but 45% of the smallest), and their binding energies by up to 7%, though the cases that depend most on the k-mesh weren't among them. In 4 cases VASP, on the same structures, differed by up to 0.02 eV in the barrier (at most 8%) and up to 0.13 eV in the binding energy (29% of that one).", "definitions": "A minimum counts if the guest has pulled none of the sheet's atoms from its place and lies within 3.3 Å of the defect's axis, or else only where no other was found. A landing is the lowest such one that an atom dropped from that side relaxed into, which can lie within the sheet, or at which the proposed paths stopped at over 2.1 Å from the middle on that side, if the way from there has the same top. A barrier is the path's top over that landing, so it leaves out the energy to get away again afterwards. The binding energy is the free atom's and the empty sheet's, less that of the deepest minimum that counts, which needn't lie on the path. A height is over the sheet's middle plane, as that lies about the atom. The solid metal is hcp Y.", "empty_sheet": {"cell": "Nb16S30", "unstrained_lattice_constant_A": 3.332, "faces_are_alike": true, "widest_straight_channel_radius_to_the_nuclei_A": 1.89, "cell_moment_muB": {"rev-vdW-DF2": 0.0, "r²SCAN+rVV10": 1.86, "RPBE": 0.59}, "work_function_of_the_upper_face_eV": 6.1, "about": "This is the lowest form that was found from starts near the plain cut. One whose atoms have hopped to other sites could be lower.", "largest_move_as_the_opening_relaxed_A": 0.08}, "free_atom_moment_muB": {"rev-vdW-DF2": 1.0, "r²SCAN+rVV10": 1.0, "RPBE": 1.0}, "energies": {"barrier_from_above_eV": {"rev-vdW-DF2": 2.08, "r²SCAN+rVV10": 2.11, "RPBE": 1.8}, "binding_energy_eV": {"rev-vdW-DF2": 6.58, "r²SCAN+rVV10": 6.73, "RPBE": 5.88}, "top_over_the_free_atom_eV": {"rev-vdW-DF2": -4.51, "r²SCAN+rVV10": -4.63, "RPBE": -4.08}, "deepest_minimum_over_the_solid_metal_eV": {"rev-vdW-DF2": -2.35}, "top_over_the_solid_metal_eV": {"rev-vdW-DF2": -0.27}, "deepest_minimum_over_an_adatom_on_the_perfect_sheet_eV": {"rev-vdW-DF2": 0.61, "r²SCAN+rVV10": 0.29, "RPBE": 0.53}, "top_over_an_adatom_on_the_perfect_sheet_eV": {"rev-vdW-DF2": 2.69, "r²SCAN+rVV10": 2.39, "RPBE": 2.32}}, "agreement": {"barrier_from_above": "The 3 functionals span 0.31 eV (15% of rev-vdW-DF2's value), and agree on the sign.", "binding_energy": "The 3 functionals span 0.85 eV (13% of rev-vdW-DF2's value), and agree on the sign.", "top_over_the_free_atom": "The 3 functionals span 0.55 eV (12% of rev-vdW-DF2's value), and agree on the sign."}, "rates": {"about": "log₁₀ of the passages a second of an atom at the upper landing, by Arrhenius's law with an assumed, and not calculated, attempt frequency of 10¹³ per second. It leaves out getting away on the far side, and the atom's leaving by easier ways.", "at_100_C": {"rev-vdW-DF2": -15.1, "r²SCAN+rVV10": -15.5, "RPBE": -11.3, "spread_in_decades": 4.2}, "at_400_C": {"rev-vdW-DF2": -2.6, "r²SCAN+rVV10": -2.8, "RPBE": -0.5, "spread_in_decades": 2.3}}, "landing_from_above": {"height_A": 2.49, "nearest_neighbours_A": {"S": [2.56, 2.58], "Nb": [3.04, 3.06, 3.67]}, "guest_hirshfeld_moment_muB": 0.0, "guest_bader_charge_e": 1.53, "largest_move_of_a_sheet_atom_A": 0.14, "cell_moment_muB": {"rev-vdW-DF2": 0.0, "r²SCAN+rVV10": 1.05, "RPBE": 0.0}, "work_function_of_the_upper_face_eV": 5.1}, "top_of_the_path": {"height_A": 1.76, "nearest_neighbours_A": {"S": [2.67, 2.7, 2.82, 2.96], "Nb": [3.14, 3.27, 3.34]}, "guest_hirshfeld_moment_muB": 0.0, "guest_bader_charge_e": 1.72, "sheet_bonds_opened": ["Nb–S from 2.43 to 4.18 Å", "Nb–S from 2.53 to 4.55 Å", "Nb–S from 2.49 to 3.37 Å"], "sheet_bonds_made": ["Nb–S from 4.16 to 2.38 Å"], "largest_move_of_a_sheet_atom_A": 2.74, "cell_moment_muB": {"rev-vdW-DF2": 0.0, "r²SCAN+rVV10": 0.02, "RPBE": 0.0}, "work_function_of_the_upper_face_eV": 5.33, "energy_of_bending_the_sheet_alone_eV": 3.21}, "lower_minimum_with_an_atom_of_the_sheet_out_of_its_place": {"under_the_deepest_that_counts_eV": 0.49, "height_A": -2.52, "from_the_axis_A": 1.02, "nearest_neighbours_A": {"S": [2.52, 2.7, 2.97], "Nb": [2.98, 3.15]}, "sheet_bonds_opened": ["Nb–S from 2.54 to 5.76 Å", "Nb–S from 2.49 to 4.36 Å"], "sheet_bonds_made": ["Nb–S from 5.22 to 2.45 Å", "Nb–S from 4.09 to 2.50 Å"]}, "path": {"about": "From above to below, in rev-vdW-DF2, without the finer mesh. Energies count from the landing from above, and the images' include the smearing's entropy.", "steps": [{"minimum_eV": 0.0, "height_A": 2.49, "nearest_neighbours_A": {"S": [2.56, 2.58], "Nb": [3.04, 3.06, 3.67]}}, {"hop": "climbed", "top_eV": 1.27, "images_height_A": [2.49, 2.5, 2.52, 2.55, 2.43, 2.34, 2.33], "images_eV": [0.01, 0.19, 0.5, 0.52, 0.92, 1.29, 1.24], "images_cell_moment_muB": [0, 0, 0, 0, 0, 0, 0]}, {"minimum_eV": 1.22, "height_A": 2.33, "nearest_neighbours_A": {"S": [2.55, 2.59, 2.62], "Nb": [3.15, 3.29, 3.55, 3.73]}}, {"hop": "climbed", "top_eV": 1.29, "images_height_A": [2.33, 2.26, 2.25, 2.31, 2.43], "images_eV": [1.24, 1.26, 1.31, 1.14, 1.0], "images_cell_moment_muB": [0, 0, 0, 0, 0]}, {"minimum_eV": 0.99, "height_A": 2.43, "nearest_neighbours_A": {"S": [2.57, 2.72, 2.72, 2.92], "Nb": [3.07, 3.11, 3.7]}}, {"hop": "climbed", "top_eV": 2.09, "images_height_A": [2.43, 2.46, 2.37, 2.49, 2.52, 2.47, 2.15, 1.76, 1.39], "images_eV": [1.0, 1.35, 1.5, 1.59, 1.69, 1.81, 1.89, 2.11, 1.99], "images_cell_moment_muB": [0, 0, 0, 0, 0, 0, 0, 0, 0]}, {"minimum_eV": 1.97, "height_A": 1.39, "nearest_neighbours_A": {"S": [2.63, 2.74, 2.87, 2.93], "Nb": [3.12, 3.27, 3.31, 3.73]}}, {"hop": "climbed", "top_eV": 2.07, "images_height_A": [1.39, 0.76, 0.19, -0.43, -1.04, -1.26, -1.35], "images_eV": [1.99, 1.99, 2.09, 1.62, 0.9, 1.51, 1.27], "images_cell_moment_muB": [0, 0, 0, 0, 0, 0, 0], "its_dips_relaxed": [{"minimum_eV": 0.86, "height_A": -1.11, "nearest_neighbours_A": {"S": [2.54, 2.6, 2.83, 2.85, 3.04], "Nb": [3.23, 3.27, 3.37, 3.59]}}]}, {"minimum_eV": 1.19, "height_A": -1.35, "nearest_neighbours_A": {"S": [2.56, 2.6, 2.76], "Nb": [3.28, 3.37, 3.42, 3.45]}}, {"hop": "climbed", "top_eV": 1.59, "images_height_A": [-1.35, -1.95, -2.07, -1.61, -2.5, -2.52, -2.49, -2.49], "images_eV": [1.22, 1.63, 1.32, -0.25, -0.16, -0.46, 0.65, 0.01], "images_cell_moment_muB": [0, 0, 0, 0, 0, 0, 0, 0], "its_dips_relaxed": [{"minimum_eV": -0.3, "height_A": -1.69, "nearest_neighbours_A": {"S": [2.58, 2.68, 2.72, 2.9], "Nb": [3.2, 3.33, 3.5]}}, {"minimum_eV": -0.48, "height_A": -2.52, "nearest_neighbours_A": {"S": [2.52, 2.69, 2.97], "Nb": [2.99, 3.14]}}]}, {"minimum_eV": 0.0, "height_A": -2.49, "nearest_neighbours_A": {"S": [2.56, 2.58], "Nb": [3.04, 3.06, 3.67]}}], "crosses_this_far_from_the_axis_A": 1.4, "higher_paths_tops_eV": [2.24]}, "structures": {"about": "Cartesian positions in Å, from rev-vdW-DF2, of the guest and of 24 of the sheet's atoms about its way.", "cell": [[13.329, 0.0, 0.0], [-6.664, 11.543, 0.0], [0.0, 0.0, 17.0]], "empty": ["Nb -1.64 0.95 0.00", "Nb -3.34 3.89 0.00", "S -1.66 2.81 1.55", "S -1.66 2.81 -1.55", "Nb 0.00 -1.89 0.00", "S 1.60 -2.84 1.55", "S 1.60 -2.84 -1.55", "Nb 1.64 0.94 0.00", "S 3.26 0.03 1.55", "S 3.26 0.03 -1.55", "Nb -0.01 3.82 0.00", "S 1.65 2.81 1.55", "S 1.65 2.81 -1.55", "Nb 3.32 -1.92 0.00", "Nb 5.05 0.94 0.00", "Nb 3.34 3.89 0.00", "Nb -5.04 0.94 0.00", "S -3.26 0.03 1.55", "S -3.26 0.03 -1.55", "S -4.98 2.88 1.55", "Nb -1.69 -4.84 0.00", "Nb -3.31 -1.91 0.00", "S -1.61 -2.84 1.55", "S -1.61 -2.84 -1.55"], "landing_from_above": ["Y -0.04 1.08 2.45", "Nb -1.62 0.92 -0.14", "Nb -3.36 3.88 0.00", "S -1.69 2.83 1.58", "S -1.67 2.86 -1.57", "Nb 0.00 -1.86 -0.09", "S 1.59 -2.80 1.52", "S 1.62 -2.86 -1.58", "Nb 1.61 0.91 -0.12", "S 3.15 -0.01 1.56", "S 3.31 0.01 -1.60", "Nb 0.01 3.82 0.02", "S 1.67 2.82 1.60", "S 1.67 2.85 -1.56", "Nb 3.30 -1.90 -0.02", "Nb 4.98 0.94 0.03", "Nb 3.34 3.87 0.02", "Nb -4.96 0.94 0.03", "S -3.14 -0.01 1.56", "S -3.31 0.01 -1.60", "S -4.99 2.87 1.58", "Nb -1.67 -4.83 0.01", "Nb -3.29 -1.90 -0.02", "S -1.59 -2.80 1.53", "S -1.62 -2.86 -1.58"], "top_of_the_path": ["Y -0.52 0.61 1.81", "Nb -3.58 1.31 1.91", "Nb -3.34 3.92 -0.11", "S -1.81 2.95 1.80", "S -1.67 2.78 -1.51", "Nb 0.18 -1.98 -0.18", "S 1.75 -2.83 1.40", "S 1.70 -2.88 -1.78", "Nb 1.85 0.83 -0.43", "S 3.32 -0.03 1.31", "S 3.49 -0.05 -1.87", "Nb -0.10 3.83 -0.13", "S 1.47 2.55 1.37", "S 1.58 2.84 -1.75", "Nb 3.42 -1.96 -0.21", "Nb 5.05 0.98 -0.20", "Nb 3.28 3.79 -0.14", "Nb -5.09 1.14 -0.34", "S -2.63 -0.39 3.17", "S -2.73 0.30 -0.14", "S -5.16 3.02 1.40", "Nb -1.71 -4.79 -0.10", "Nb -3.28 -2.06 0.32", "S -1.38 -2.87 1.58", "S -1.70 -2.72 -1.54"]}, "run_times": ["relaxation with rev-vdW-DF2 in our DFT code (3 atoms): 11 s on 8 vCPUs (AMD EPYC).", "starting structures, relaxed by the learned potential PET-MAD-S 1.6 (46 atoms): 42 s on 4 vCPUs (AMD EPYC).", "rev-vdW-DF2 relaxations in our DFT code, with searches for lower electronic states, 36 runs (46 to 47 atoms): 53 to 748 s each on 16 vCPUs (AMD EPYC, Intel Xeon).", "a search for resting places and paths, by the learned potential PET-MAD-S 1.6 (47 atoms): 933 s on 8 vCPUs (AMD EPYC).", "rev-vdW-DF2 climbing elastic band in our DFT code, with a search for lower electronic states at its top, 13 runs (47 atoms): 132 to 1,355 s each on 16 vCPUs (AMD EPYC, Intel Xeon).", "single points in our DFT code, with searches for lower electronic states, by rev-vdW-DF2, r²SCAN+rVV10, RPBE, 4 runs (1 to 47 atoms): 60 to 3,031 s each on 16 vCPUs (AMD EPYC, Intel Xeon).", "single points in our DFT code, with searches for lower electronic states, by rev-vdW-DF2 (46 atoms): 75 s on 16 vCPUs (Intel Xeon).", "rev-vdW-DF2 relaxation of the solid metal in our DFT code (2 atoms): 22 s on 8 vCPUs (AMD EPYC)."]}